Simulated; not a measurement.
{"material": "amorphous SiO₂/largely crystalline HfO₂ with an oxide layer of 75% Ta and 25% Lu", "family": "dipole layers between amorphous silica and largely crystalline hafnia", "design": {"dopant": "Lu", "codopant": "Ta", "share": 75}, "added_cations_1e14_per_cm2": {"Lu": 1.81, "Ta": 5.44}, "method": "Learned potentials made this structure. NEP89 quenched the two films, and PET-MAD relaxed them, and then, with every mass set to 25 u, melted the middle of the stack at 5000 K, held it at 3200 K for 4.5 ps, cooled it to 1400 K in 9 ps and then to 100 K, and relaxed it. r²SCAN at 500 eV (PAW, Γ point, dipole correction) then relaxed it for up to 12 steps, towards 0.12 eV/Å. Atoms tagged 0 stayed where the potentials put them, and those tagged 2 moved as one body. The undoped stacks' and crystalline oxides' values were calculated beforehand in the DFT code, with the same PAW files. A threshold shift is the vacuum step of a blank, which is the same stack with a layer of HfO₂, less this stack's.", "check_against_measurements": "This method missed its check: for six elements, differences between mean shifts were 0.32 V off, where 0.25 was allowed and predicting no change gives 0.44. That supports a large change's direction, and not its size. The other quantities are unchecked. No measured shift was compared for Lu.", "limits": "There is no silicon channel, gate metal or fixed charge, and the layer was put at the interface by hand. The potentials have no explicit long-range electrostatics. PET-MAD's energies favour large dipoles more than r²SCAN's do, so it probably exaggerates differences between layers. The slab's free faces can set its gap. The melt's height is fixed by an assumed volume for each oxide, which the added thickness mostly repeats.", "note": "This is one small glass. Its step scatters from glass to glass by 0.6 to 1.2 V, depending on the layer, so only the mean of many is a prediction. A state's shares are as the DFT code divides it among the atoms, and another division would give other shares.", "zero_of_the_shifts": "The blank only adds HfO₂ to HfO₂, which should shift nothing, yet its vacuum step lies 0.26 ± 0.05 V from that of the stack with no layer, for an unknown cause. So the zero of these shifts is unsure by about that much, and those from the blank were mostly more negative than the measured ones.", "threshold_shift_of_all_cells_V": {"mean": 0.035, "standard_error": 0.078, "cells": 127, "mean_from_the_stack_with_no_layer": 0.296}, "r2SCAN": {"vacuum_step_hafnia_less_silica_eV": -1.035, "slab_gap_eV": 3.782, "highest_filled_state_shares": {"O": 0.95, "Si": 0.0, "Hf": 0.05, "Ta": 0.0, "Lu": 0.0}, "lowest_empty_state_shares": {"O": 0.37, "Si": 0.01, "Hf": 0.06, "Ta": 0.55, "Lu": 0.0}, "threshold_shift_V": -0.888, "largest_force_left_eV_per_angstrom": 0.097, "dopants": {"Lu": {"effective_coordination_number": 5.19, "oxygen_bond_angstrom": 2.199, "share_of_its_oxygens_on_Si": 0.1, "share_of_its_oxygens_on_Hf": 0.4}, "Ta": {"effective_coordination_number": 4.54, "oxygen_bond_angstrom": 1.915, "share_of_its_oxygens_on_Si": 0.33, "share_of_its_oxygens_on_Hf": 0.38}}, "Si_O_Si_bridges": 43, "oxygens_on_one_Si": 10, "O_O_bonds": 0}, "structure_from_the_learned_potentials": {"cell_angstrom": [10.5, 10.5, 30.0], "elements": "O O O O O Si O Si O O O O Si O Si O Si O Si O O O O Si O Si Si Si O Si O O O Si O Si Si O Si Si O O Si O O Si O Si O O O O O O O Si Si O O O O Si O O O O O O Si O O Si O O O O Hf O Hf Hf Hf Hf O O O O O O O Hf O O O O O O Hf O Hf Hf O O O O O O Hf O O O O Hf O Hf O O O Hf O Hf O O O O Hf O O O O O Hf Hf Hf O O Hf Hf O O Hf O Hf Hf Hf O Ta O O Ta Ta Ta O O O O O Lu O O O Lu O O Ta O O Ta O O O", "tags": "11101000101010011001111111101001000111111101001000110011101000000100001011211122222121222121112122121111212211212121222222112212221211111211211211111111111111111111111111", "positions_angstrom": [[4.799, 1.939, 10.477], [2.796, 7.557, 9.901], [6.05, 4.59, 11.232], [7.817, 4.798, 8.19], [0.22, 4.054, 12.353], [1.522, 1.25, 6.439], [5.402, 3.393, 7.933], [4.64, 0.647, 6.57], [6.201, 10.012, 12.905], [2.52, 8.545, 5.619], [3.942, 4.382, 9.985], [1.077, 5.396, 6.92], [4.563, 0.476, 9.687], [9.558, 6.74, 8.151], [8.636, 4.002, 7.033], [9.551, 0.839, 9.448], [2.782, 6.908, 11.376], [3.071, 0.876, 6.325], [10.462, 2.067, 8.792], [4.056, 6.518, 12.238], [2.05, 8.114, 12.208], [7.53, 6.467, 10.085], [3.793, 1.052, 13.822], [0.187, 5.492, 11.365], [9.744, 1.468, 11.91], [0.473, 8.33, 12.384], [6.541, 9.283, 11.485], [1.106, 8.886, 6.336], [7.652, 5.646, 12.791], [4.436, 5.568, 5.938], [0.708, 10.421, 5.876], [0.582, 2.843, 10.071], [4.964, 9.688, 5.936], [10.241, 6.297, 6.731], [1.336, 2.779, 5.833], [8.046, 0.095, 16.312], [4.798, 3.524, 11.063], [7.986, 9.911, 11.077], [3.041, 2.31, 13.196], [9.411, 0.158, 10.94], [1.755, 5.643, 11.109], [9.702, 5.138, 10.153], [2.011, 4.146, 6.466], [10.473, 9.488, 11.351], [1.316, 8.785, 7.963], [4.153, 4.334, 8.417], [1.851, 1.891, 12.157], [5.995, 3.208, 6.408], [0.04, 7.7, 5.953], [4.352, 5.691, 7.558], [10.211, 6.881, 12.079], [4.276, 9.002, 14.731], [7.597, 3.036, 6.303], [9.241, 5.176, 6.064], [3.077, 10.231, 9.578], [0.459, 2.516, 11.643], [6.772, 6.088, 11.485], [9.753, 3.099, 7.774], [6.374, 7.689, 11.773], [5.626, 4.54, 5.544], [3.855, 8.33, 7.858], [4.02, 8.399, 6.228], [4.667, 7.1, 5.492], [5.421, 1.825, 5.804], [1.115, 1.322, 7.984], [5.483, 9.851, 10.411], [2.792, 3.655, 7.819], [5.012, 0.698, 8.154], [2.661, 8.774, 8.88], [3.067, 4.83, 5.424], [4.063, 3.36, 12.492], [8.626, 5.834, 9.119], [4.217, 2.655, 20.001], [5.707, 0.32, 20.927], [2.184, 2.091, 24.575], [3.22, 6.296, 16.421], [0.382, 9.872, 20.463], [9.093, 0.488, 20.914], [7.434, 8.488, 24.148], [2.182, 5.902, 23.053], [0.433, 8.49, 24.151], [0.434, 3.238, 24.15], [7.434, 7.015, 22.76], [10.333, 6.022, 18.523], [0.433, 9.74, 22.566], [9.252, 5.768, 20.975], [0.434, 1.767, 22.76], [5.684, 7.343, 24.574], [0.434, 4.49, 22.568], [5.676, 6.861, 19.287], [9.181, 9.782, 24.521], [5.651, 5.47, 20.859], [8.07, 1.634, 16.839], [7.417, 0.396, 18.997], [9.182, 2.091, 24.574], [9.321, 8.591, 19.988], [3.934, 8.488, 24.151], [7.432, 1.766, 22.76], [8.802, 7.526, 18.35], [5.682, 5.902, 23.052], [7.103, 2.922, 19.409], [0.428, 0.856, 19.03], [8.773, 6.747, 16.421], [6.227, 1.941, 14.557], [2.183, 7.342, 24.576], [9.38, 3.312, 20.478], [5.682, 0.653, 23.05], [9.183, 7.341, 24.576], [5.592, 8.273, 20.781], [2.251, 5.141, 18.733], [3.931, 4.488, 22.569], [7.686, 4.548, 20.463], [7.433, 9.739, 22.564], [0.45, 4.753, 20.252], [3.931, 9.738, 22.567], [0.51, 8.124, 16.771], [2.181, 9.783, 24.524], [2.182, 0.653, 23.051], [0.433, 7.016, 22.761], [9.183, 0.654, 23.049], [5.683, 2.092, 24.575], [5.682, 4.534, 24.526], [9.839, 3.287, 17.999], [1.945, 6.085, 14.006], [7.433, 3.238, 24.151], [3.933, 1.766, 22.761], [8.706, 9.318, 17.157], [3.933, 7.015, 22.764], [7.431, 4.489, 22.567], [2.18, 4.533, 24.527], [5.637, 1.47, 19.212], [9.183, 5.902, 23.051], [7.349, 9.527, 20.452], [5.978, 6.386, 14.888], [7.568, 5.849, 18.88], [2.368, 1.697, 19.216], [3.759, 9.301, 20.361], [9.182, 4.532, 24.524], [1.795, 8.578, 19.845], [8.978, 1.835, 19.118], [5.684, 9.784, 24.524], [3.622, 4.522, 20.359], [9.698, 4.837, 16.894], [3.933, 3.238, 24.152], [4.685, 5.026, 18.55], [3.398, 4.533, 17.164], [6.554, 10.151, 15.841], [9.685, 5.0, 14.702], [7.731, 6.038, 14.662], [1.031, 4.628, 14.404], [5.296, 10.483, 14.426], [9.142, 10.392, 15.101], [7.693, 4.386, 16.045], [3.885, 0.224, 18.954], [3.963, 7.786, 18.871], [0.35, 8.715, 13.942], [3.964, 6.96, 14.371], [4.843, 4.01, 15.988], [2.109, 5.78, 21.024], [2.224, 0.359, 20.946], [1.974, 7.23, 18.089], [1.819, 3.23, 20.378], [6.992, 8.285, 18.767], [9.718, 8.579, 15.446], [5.438, 1.819, 17.279], [2.723, 2.772, 17.571], [6.401, 2.87, 16.095], [8.381, 7.783, 14.293], [2.196, 3.124, 14.316], [1.167, 4.641, 16.289]]}, "structure_after_r2SCAN": {"cell_angstrom": [10.5, 10.5, 30.0], "elements": "O O O O O Si O Si O O O O Si O Si O Si O Si O O O O Si O Si Si Si O Si O O O Si O Si Si O Si Si O O Si O O Si O Si O O O O O O O Si Si O O O O Si O O O O O O Si O O Si O O O O Hf O Hf Hf Hf Hf O O O O O O O Hf O O O O O O Hf O Hf Hf O O O O O O Hf O O O O Hf O Hf O O O Hf O Hf O O O O Hf O O O O O Hf Hf Hf O O Hf Hf O O Hf O Hf Hf Hf O Ta O O Ta Ta Ta O O O O O Lu O O O Lu O O Ta O O Ta O O O", "tags": "11101000101010011001111111101001000111111101001000110011101000000100001011211122222121222121112122121111212211212121222222112212221211111211211211111111111111111111111111", "positions_angstrom": [[4.697, 2.005, 10.466], [2.788, 7.651, 10.002], [5.933, 4.666, 11.223], [7.817, 4.798, 8.19], [0.036, 4.118, 12.361], [1.522, 1.25, 6.439], [5.402, 3.393, 7.933], [4.64, 0.647, 6.57], [5.954, 10.066, 12.956], [2.52, 8.545, 5.619], [3.858, 4.431, 9.97], [1.077, 5.396, 6.92], [4.485, 0.538, 9.675], [9.558, 6.74, 8.151], [8.636, 4.002, 7.033], [9.475, 0.887, 9.427], [2.612, 7.026, 11.481], [3.071, 0.876, 6.325], [10.462, 2.067, 8.792], [3.826, 6.646, 12.42], [1.784, 8.196, 12.278], [7.542, 6.456, 10.119], [3.57, 1.214, 13.924], [0.07, 5.541, 11.372], [9.609, 1.533, 11.894], [0.191, 8.39, 12.366], [6.388, 9.37, 11.538], [1.106, 8.886, 6.336], [7.416, 5.745, 12.871], [4.436, 5.568, 5.938], [0.708, 10.421, 5.876], [0.559, 2.838, 10.084], [4.964, 9.688, 5.936], [10.241, 6.297, 6.731], [1.336, 2.779, 5.833], [7.738, 0.238, 16.488], [4.685, 3.584, 11.078], [7.822, 10.054, 11.163], [2.861, 2.489, 13.279], [9.268, 0.231, 10.92], [1.634, 5.738, 11.156], [9.688, 5.1, 10.117], [2.011, 4.146, 6.466], [10.296, 9.519, 11.26], [1.316, 8.785, 7.963], [4.153, 4.334, 8.417], [1.692, 1.996, 12.258], [5.995, 3.208, 6.408], [0.04, 7.7, 5.953], [4.352, 5.691, 7.558], [9.991, 6.919, 12.017], [4.01, 9.135, 14.812], [7.597, 3.036, 6.303], [9.241, 5.176, 6.064], [3.02, 10.275, 9.518], [0.328, 2.578, 11.657], [6.678, 6.154, 11.48], [9.753, 3.099, 7.774], [6.25, 7.756, 11.688], [5.626, 4.54, 5.544], [3.855, 8.33, 7.858], [4.02, 8.399, 6.228], [4.667, 7.1, 5.492], [5.421, 1.825, 5.804], [1.115, 1.322, 7.984], [5.37, 9.921, 10.429], [2.792, 3.655, 7.819], [5.012, 0.698, 8.154], [2.661, 8.774, 8.88], [3.067, 4.83, 5.424], [3.926, 3.438, 12.495], [8.626, 5.834, 9.119], [3.442, 2.832, 20.074], [4.85, 0.491, 20.948], [1.315, 2.275, 24.626], [2.732, 6.412, 16.49], [-0.418, 10.02, 20.515], [8.286, 0.653, 20.973], [6.565, 8.672, 24.199], [1.313, 6.086, 23.104], [-0.436, 8.673, 24.202], [-0.435, 3.422, 24.201], [6.565, 7.199, 22.811], [9.704, 6.274, 18.624], [-0.436, 9.924, 22.617], [8.378, 5.924, 20.994], [-0.435, 1.951, 22.811], [4.816, 7.527, 24.625], [-0.435, 4.674, 22.619], [4.894, 7.062, 19.368], [8.312, 9.966, 24.572], [4.824, 5.672, 20.951], [7.706, 1.762, 17.075], [6.64, 0.588, 19.094], [8.314, 2.275, 24.625], [8.496, 8.739, 20.093], [3.065, 8.672, 24.202], [6.564, 1.95, 22.811], [8.016, 7.614, 18.484], [4.814, 6.086, 23.103], [6.314, 3.133, 19.33], [-0.375, 1.026, 19.097], [8.321, 6.854, 16.529], [5.924, 2.117, 14.678], [1.314, 7.526, 24.627], [8.443, 3.425, 20.724], [4.813, 0.837, 23.101], [8.314, 7.525, 24.627], [4.815, 8.458, 20.86], [1.626, 5.259, 18.737], [3.062, 4.672, 22.62], [6.806, 4.698, 20.529], [6.564, 9.923, 22.615], [-0.438, 4.833, 20.322], [3.062, 9.922, 22.618], [0.22, 8.192, 16.57], [1.312, 9.967, 24.575], [1.314, 0.837, 23.102], [-0.435, 7.2, 22.812], [8.314, 0.837, 23.1], [4.814, 2.276, 24.626], [4.814, 4.718, 24.577], [9.321, 3.673, 18.438], [1.496, 6.225, 14.085], [6.564, 3.422, 24.202], [3.064, 1.95, 22.812], [8.289, 9.387, 17.292], [3.064, 7.198, 22.815], [6.562, 4.673, 22.618], [1.311, 4.717, 24.578], [4.839, 1.644, 19.225], [8.315, 6.086, 23.102], [6.546, 9.696, 20.505], [5.582, 6.413, 14.936], [6.751, 6.025, 18.952], [1.576, 1.877, 19.266], [2.983, 9.526, 20.425], [8.314, 4.715, 24.575], [1.005, 8.775, 19.872], [8.218, 2.015, 19.282], [4.815, 9.968, 24.574], [2.805, 4.69, 20.434], [9.258, 4.985, 16.999], [3.064, 3.421, 24.203], [4.015, 5.176, 18.673], [2.828, 4.647, 17.234], [6.304, 10.291, 15.876], [9.296, 5.123, 14.753], [7.356, 6.138, 14.744], [0.642, 4.728, 14.449], [5.047, 10.594, 14.48], [8.895, 10.59, 15.324], [7.32, 4.478, 16.172], [3.087, 0.417, 18.986], [3.215, 8.015, 18.943], [-0.166, 8.827, 13.863], [3.576, 7.083, 14.532], [4.404, 4.127, 16.17], [1.23, 5.927, 21.041], [1.407, 0.54, 20.991], [1.312, 7.345, 18.198], [1.022, 3.389, 20.441], [6.218, 8.478, 18.792], [9.319, 8.713, 15.476], [4.94, 1.79, 17.247], [2.156, 2.867, 17.632], [5.94, 2.998, 16.247], [7.916, 7.914, 14.398], [2.022, 3.386, 14.347], [0.708, 4.694, 16.356]]}, "run_times": ["melt and quench of 2 cells with the learned potential PET-MAD, 64 runs (170 atoms): 3,289 to 6,056 s each on 4 vCPUs (AMD EPYC, Intel Xeon).", "r²SCAN relaxation, 127 runs (170 atoms): 133 to 1,243 s each on 16 vCPUs (AMD EPYC, Intel Xeon).", "HSE06 single point, 4 runs (170 atoms): 658 to 1,104 s each on 16 vCPUs (AMD EPYC, Intel Xeon)."]}